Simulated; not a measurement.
{"formula": "ScMgPd4Ga2", "space_group": "R-3m", "property": "orbital make-up of the electronic states", "method": {"name": "r²SCAN, with Löwdin's projections of the states", "program": "our DFT code", "known_error": "In our tests on 61 crystals, our DFT code and VASP agreed within 0.05 eV on a centre and 1 point on a share nine times in ten, but another choice of orbitals often changes a share by 10 to 60% of itself, and typically moves a centre by 0.1 eV, or by 0.3 for an early metal's d and 0.7 for a metal's p."}, "notes": ["Our DFT code projects the states on free atoms' orbitals, made orthogonal by Löwdin's method, and our own script averages over energy, so counts and shares are approximate.", "A shell's centre is the mean energy of the middle 80% of its filled states, over all its element's atoms, and its marks are the means around their 10% and 90% points. Its count includes its share of the bonds, so a formally empty shell has one too.", "Energies are from the Fermi level, and states are counted down to −12 eV, or −17 for Sc 3d, Ga 4s and Ga 4p. A shell may have gaps between its marks, so its centre is a mean and needn't be a level. Weight in a distant band can pull a mark far out, and the centre too.", "Densities of states are of both spins, and are converged to about 5%, except beside narrow peaks and in dips. Those at the Fermi level are averaged over about 0.1 eV, so beside a steep edge they take in its tail.", "The rest of the states lies in shells that aren't named, such as most elements' outer s, or in no orbital, as between the atoms. Most metals' empty p shells aren't projected on, so their neighbours' counts and shares take in part of that weight.", "The d shell of Sc is wide enough to take in part of the neighbours' states, so its weight in the filled states and at the Fermi level can be too high."], "structure": {"cell": {"a": 4.448, "c": 21.598}, "sites": [["Sc", "3a", 0, 0, 0], ["Mg", "3b", 0, 0, 0.5], ["Pd", "6c", 0, 0, 0.1253], ["Pd", "6c", 0, 0, 0.3759], ["Ga", "6c", 0, 0, 0.2495]], "relaxed_in": "r²SCAN", "starting_structure": "a calculated one from the Alexandria database"}, "values": {"filled_shells": {"Sc 3d": {"electrons_per_atom": 1.7, "centre_eV": -2.98, "lower_mark_eV": -6.0, "upper_mark_eV": -0.4}, "Pd 4d": {"electrons_per_atom": 9.4, "centre_eV": -3.55, "lower_mark_eV": -4.9, "upper_mark_eV": -2.1}, "Ga 4s": {"electrons_per_atom": 1.2, "centre_eV": -7.06, "lower_mark_eV": -8.7, "upper_mark_eV": -1.9}, "Ga 4p": {"electrons_per_atom": 2.5, "centre_eV": -3.33, "lower_mark_eV": -5.7, "upper_mark_eV": -0.4}}, "states_at_the_fermi_level_per_eV_per_atom": 0.34, "mean_states_per_eV_per_atom_in_ranges_from_the_fermi_level": {"−1.5 to 0 eV": 0.37, "−0.3 to 0 eV": 0.41, "0 to 0.3 eV": 0.39, "0 to 1.5 eV": 0.37}, "shares_at_the_fermi_level_percent": {"Ga 4p": 33, "Pd 4d": 30, "Sc 3d": 17, "Ga 4s": 4, "the rest": 16}, "states_at_the_fermi_level_per_eV_per_atom_of_its_element": {"Sc 3d": 0.46, "Pd 4d": 0.2, "Ga 4s": 0.059, "Ga 4p": 0.45}}, "ground_state": {"method": "r²SCAN", "program": "our DFT code", "energy_above_hull_meV_per_atom": 7, "magnetic_order": "none"}, "notes_on_the_results": {"notes": ["Within 1.5 eV of the Fermi level the density of states, per eV and atom and averaged over about 0.1 eV, is highest (0.72) at −0.65 eV. It stays above half of that from −0.83 to −0.08 eV. Within 1.5 eV of the Fermi level it is lowest (0.15) at −1.05 eV."]}, "run_times": {"this_property": ["Our DFT code, r²SCAN single point with density of states (8 atoms, 9×9×9 k-mesh, 17×17×17 k-mesh for the density of states): 26 s on 16 vCPUs (AMD EPYC)."]}}